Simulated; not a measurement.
{"formula": "Ba3Br5Cl", "space_group": "C2/c", "property": "spin–orbit splittings at the band edges", "method": {"name": "r²SCAN with spin–orbit coupling", "program": "dft", "known_error": "In our tests on 11 semiconductors with no atom heavier than tellurium, r²SCAN's split-off energies were typically 5% under the measured ones (in Carrier and Wei, arXiv:cond-mat/0403409), while its gaps are usually too narrow, and its spin splittings have had only one test against measurement (Sakano et al., arXiv:1205.3005)."}, "notes": ["The bands, and so the gap, were made self-consistent with spin–orbit coupling, with no atom moved.", "The crystal has an inversion, which with time reversal keeps every level twofold, so no band's spins are split.", "Coordinates of k are in the reciprocal axes of the conventional cell.", "The remaining notes are on the crystal's structure and ground state.", "The gap of a halide in r²SCAN+rVV10 is typically 25 to 35% too narrow, by our tests."], "structure": {"cell": {"a": 17.001, "b": 7.606, "c": 10.761, "beta": 108.47}, "sites": [["Ba", "4a", 0, 0, 0], ["Ba", "8f", 0.1628, 0.4912, 0.3312], ["Br", "4e", 0, 0.7483, 0.25], ["Br", "8f", 0.166, 0.2514, 0.5838], ["Br", "8f", 0.1674, 0.2468, 0.0828], ["Cl", "4e", 0, 0.2446, 0.25]], "relaxed_in": "r²SCAN+rVV10", "starting_structure": "a calculated one from the Alexandria database"}, "values": {"r²SCAN_gap_without_the_coupling_eV": 5.27, "r²SCAN_gap_with_the_coupling_eV": 5.24, "valence_top_at": "zone-boundary point k = (1, 0, 0)", "conduction_bottom_at": "zone-boundary point k = (1, 0, 0)", "valence_spin_splitting_meV": 0, "valence_spin_splitting_coefficient_α_eV_Å": 0, "conduction_spin_splitting_meV": 0, "conduction_spin_splitting_coefficient_α_eV_Å": 0}, "ground_state": {"method": "r²SCAN+rVV10", "program": "dft", "energy_above_hull_meV_per_atom": 41, "magnetic_order": "none"}, "notes_on_the_results": {"notes": ["Without the coupling, neither edge is a threefold level that lies clear of the other bands, so no split-off energy is given."]}, "run_times": {"this_property": ["r²SCAN single point (18 atoms, 15 k-points): 22 s on 4 vCPUs (Intel Xeon).", "r²SCAN single point (18 atoms, 60 k-points): 16 s on 16 vCPUs (Intel Xeon).", "r²SCAN single point with band energies, 2 runs (18 atoms, 15 k-points): 10 s (bands at 20 k-points) and 23 s (bands at 53 k-points) on 16 vCPUs (Intel Xeon).", "r²SCAN+SOC single point with band energies (18 atoms, 15 k-points, with a search for the band edges over many further k-points): 99 s on 16 vCPUs (Intel Xeon).", "Together these used 41 vCPU-minutes."]}}